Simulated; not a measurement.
{"material": "amorphous Hf₀.₈Ba₀.₂O₁.₈ on InP", "family": "amorphous insulators on silicon, germanium and other cubic channels", "design": {"channel": "InP", "host": "Hf", "guest": "Ba", "share": 0.2, "nitrogen": 0}, "what": "one cell of amorphous Hf₀.₈Ba₀.₂O₁.₈", "formula": "Ba7Hf28O63", "method": "Quenched from the melt with the learned potential PET-MAD, which also gave the vibrations, and relaxed with its cell in r²SCAN (our DFT code). The gap with vibrations is from one snapshot, so its difference from the gap at rest is noisy. A gap is at Γ. It passes over one filled level for every 20 anions, and up to as many empty ones that are spread over fewer than ten atoms. The optical permittivity is from r²SCAN in VASP.", "check_against_measurements": {"summary": "This method failed its check, against internal photoemission from one group on 12 channels and photoemission from seven groups on silicon. Between channels, a change in the insulator's conduction edge over the channel's valence edge was 0.68 eV off (root mean square), where 0.5 was allowed and predicting no change gives 0.70. A change of insulator was 0.69 eV off for electrons, against 0.64, and 0.87 for holes, against 0.92. Without silica, both were about twice as far off as predicting no change. Against internal photoemission, the conduction edges of insulators other than silica lay 0.5 eV too low on silicon, on average, and 0.5 eV too high on germanium. Barriers for holes were 0.7 eV too high on average, and Al₂O₃'s and HfO₂'s on silicon 0.9 to 2.3 eV too high. Nine of the alloy channels weren't compared, SiGe among them. The channel's gap, which the barrier for electrons subtracts, is unchecked, as are the density, the permittivity and the bonds.", "properties": {}}, "caveats": ["By our own rule, a cell is partly crystallised if its cations' strongest Bragg peak is over half a perfect crystal's. Glassy ones have 0.15 to 0.4 of it, and some lie between.", "The hybrid's gaps of these glasses can miss those of real films by about 2 eV either way. Silica's is 9.9 eV against a measured 8.9 (Afanas'ev and Stesmans, 2000)."], "quench_ps": 13.8, "partly_crystallised": false, "density_g_cm3": 7.892, "optical_permittivity_zz": 3.823, "gap_ev": {"r2scan": 4.688, "hse06": 5.689, "dielectric_dependent_pbe0": 6.543, "dielectric_dependent_pbe0_with_vibrations": 6.352}, "cations": {"Ba": {"anions_around": 6.429, "median_bond_angstrom": 2.79}, "Hf": {"anions_around": 6.107, "median_bond_angstrom": 2.095}}, "largest_force_left_ev_angstrom": 0.051, "structure_from_learned_potential": {"lattice_angstrom": [[11.353, 0.0, 0.0], [0.0, 11.353, 0.0], [0.0, 0.0, 11.353]], "sites_fractional": [["Ba", 0.8982, 0.9106, 0.1001], ["Hf", 0.6013, 0.4326, 0.0252], ["Ba", 0.313, 0.6337, 0.0666], ["Hf", 0.1458, 0.1049, 0.9794], ["Hf", 0.1366, 0.3893, 0.8378], ["O", 0.2427, 0.5075, 0.8941], ["O", 0.64, 0.5284, 0.182], ["Hf", 0.4701, 0.0681, 0.43], ["O", 0.8876, 0.6729, 0.8509], ["O", 0.0015, 0.0255, 0.8774], ["O", 0.375, 0.3316, 0.3393], ["O", 0.4751, 0.8586, 0.8042], ["O", 0.9502, 0.2961, 0.7266], ["Hf", 0.501, 0.2686, 0.7471], ["O", 0.6927, 0.0464, 0.1374], ["O", 0.251, 0.9816, 0.8983], ["O", 0.8184, 0.3715, 0.5276], ["O", 0.5293, 0.4278, 0.4797], ["Hf", 0.2206, 0.9776, 0.3064], ["O", 0.9535, 0.4792, 0.1573], ["Hf", 0.9048, 0.1346, 0.7788], ["O", 0.8594, 0.5699, 0.3446], ["Ba", 0.3703, 0.623, 0.7266], ["O", 0.9928, 0.4265, 0.9305], ["Hf", 0.7284, 0.1746, 0.2625], ["O", 0.52, 0.5561, 0.9396], ["Hf", 0.8868, 0.7325, 0.449], ["Hf", 0.6168, 0.9622, 0.7273], ["O", 0.1104, 0.0114, 0.147], ["O", 0.5484, 0.1676, 0.2972], ["O", 0.4742, 0.3623, 0.1393], ["O", 0.4896, 0.0919, 0.0505], ["O", 0.2118, 0.259, 0.5574], ["O", 0.3077, 0.0189, 0.4597], ["O", 0.705, 0.2743, 0.1032], ["Hf", 0.042, 0.2969, 0.5705], ["Hf", 0.7328, 0.6727, 0.2328], ["O", 0.1996, 0.5774, 0.2556], ["O", 0.0205, 0.2105, 0.069], ["O", 0.0009, 0.1069, 0.6146], ["Hf", 0.656, 0.2973, 0.5097], ["O", 0.8181, 0.2018, 0.9232], ["O", 0.6435, 0.8069, 0.1703], ["O", 0.81, 0.6825, 0.0772], ["Hf", 0.0353, 0.1569, 0.2467], ["Hf", 0.5235, 0.4378, 0.2974], ["Hf", 0.6519, 0.1427, 0.9833], ["Hf", 0.0982, 0.588, 0.5638], ["O", 0.695, 0.3529, 0.3361], ["O", 0.268, 0.8111, 0.2992], ["Hf", 0.8817, 0.3282, 0.0515], ["O", 0.1628, 0.2153, 0.8361], ["O", 0.4302, 0.7223, 0.5051], ["O", 0.0564, 0.6847, 0.0784], ["O", 0.4398, 0.5917, 0.2883], ["O", 0.6588, 0.8039, 0.6598], ["Hf", 0.369, 0.2118, 0.1906], ["Hf", 0.3495, 0.3633, 0.5151], ["O", 0.2072, 0.18, 0.275], ["O", 0.873, 0.0601, 0.281], ["O", 0.7702, 0.0528, 0.7035], ["O", 0.0348, 0.4409, 0.454], ["O", 0.4819, 0.0956, 0.7867], ["O", 0.5665, 0.2912, 0.9117], ["Ba", 0.6448, 0.7393, 0.9308], ["Hf", 0.9313, 0.59, 0.9936], ["Hf", 0.8834, 0.3981, 0.3663], ["O", 0.8851, 0.2772, 0.2284], ["O", 0.5499, 0.9217, 0.3564], ["O", 0.9273, 0.6394, 0.5948], ["O", 0.2728, 0.5289, 0.5054], ["O", 0.7377, 0.1436, 0.4487], ["O", 0.5355, 0.9767, 0.5693], ["O", 0.9792, 0.2278, 0.4151], ["O", 0.1676, 0.7105, 0.6634], ["O", 0.4811, 0.2115, 0.552], ["O", 0.8863, 0.8899, 0.5214], ["Hf", 0.5388, 0.9505, 0.1763], ["Ba", 0.8153, 0.4807, 0.7309], ["Ba", 0.2327, 0.0544, 0.6666], ["Hf", 0.9079, 0.0543, 0.466], ["O", 0.3825, 0.0345, 0.244], ["O", 0.1043, 0.4476, 0.676], ["O", 0.0687, 0.6885, 0.4151], ["O", 0.0648, 0.0146, 0.3828], ["O", 0.6508, 0.3213, 0.6849], ["O", 0.6571, 0.9805, 0.9069], ["Hf", 0.0322, 0.6204, 0.2426], ["Ba", 0.9864, 0.8254, 0.7357], ["O", 0.4444, 0.8587, 0.0552], ["Hf", 0.3093, 0.6595, 0.3766], ["O", 0.9044, 0.7661, 0.2707], ["Hf", 0.4201, 0.9733, 0.923], ["Hf", 0.5761, 0.8097, 0.4996], ["O", 0.3836, 0.3836, 0.6953], ["O", 0.2766, 0.1992, 0.047], ["O", 0.7751, 0.4626, 0.9762], ["O", 0.7054, 0.7247, 0.4119]]}, "structure_after_r2scan": {"lattice_angstrom": [[11.134, 0.009, -0.092], [0.009, 11.322, -0.038], [-0.092, -0.038, 11.63]], "sites_fractional": [["Ba", 0.9039, 0.9093, 0.1016], ["Hf", 0.5973, 0.433, 0.0289], ["Ba", 0.3126, 0.6354, 0.0691], ["Hf", 0.1467, 0.1099, 0.9792], ["Hf", 0.1334, 0.3909, 0.836], ["O", 0.2375, 0.5138, 0.8909], ["O", 0.6411, 0.5272, 0.1836], ["Hf", 0.4724, 0.0662, 0.4276], ["O", 0.882, 0.6759, 0.8538], ["O", 0.0009, 0.0294, 0.8752], ["O", 0.3802, 0.3312, 0.3427], ["O", 0.4698, 0.8536, 0.8035], ["O", 0.9548, 0.2961, 0.7305], ["Hf", 0.5033, 0.2656, 0.7479], ["O", 0.6958, 0.0473, 0.1331], ["O", 0.2517, 0.985, 0.9044], ["O", 0.8212, 0.3715, 0.5323], ["O", 0.5343, 0.4302, 0.4815], ["Hf", 0.2201, 0.9741, 0.3037], ["O", 0.961, 0.4813, 0.1449], ["Hf", 0.9003, 0.1354, 0.7803], ["O", 0.8673, 0.5658, 0.3355], ["Ba", 0.3698, 0.629, 0.7285], ["O", 0.9889, 0.4268, 0.9275], ["Hf", 0.7293, 0.177, 0.2603], ["O", 0.5153, 0.5592, 0.948], ["Hf", 0.8914, 0.731, 0.4436], ["Hf", 0.6082, 0.9546, 0.7242], ["O", 0.112, 0.0133, 0.1494], ["O", 0.5489, 0.1575, 0.2885], ["O", 0.4729, 0.3644, 0.1445], ["O", 0.4856, 0.0959, 0.0506], ["O", 0.2145, 0.2584, 0.562], ["O", 0.3095, 0.0147, 0.456], ["O", 0.7064, 0.2761, 0.1047], ["Hf", 0.0414, 0.2955, 0.5742], ["Hf", 0.7339, 0.6736, 0.231], ["O", 0.2024, 0.5694, 0.2539], ["O", 0.0143, 0.2067, 0.0707], ["O", 0.9947, 0.1075, 0.6138], ["Hf", 0.6569, 0.2957, 0.5126], ["O", 0.8145, 0.2032, 0.9207], ["O", 0.6455, 0.8093, 0.1705], ["O", 0.8126, 0.6807, 0.0796], ["Hf", 0.036, 0.1595, 0.247], ["Hf", 0.5248, 0.4407, 0.3004], ["Hf", 0.652, 0.1444, 0.9858], ["Hf", 0.0992, 0.5879, 0.5659], ["O", 0.6944, 0.3495, 0.34], ["O", 0.2625, 0.8065, 0.2944], ["Hf", 0.8831, 0.3327, 0.0545], ["O", 0.1691, 0.218, 0.8405], ["O", 0.4264, 0.7279, 0.5023], ["O", 0.06, 0.6885, 0.0802], ["O", 0.442, 0.595, 0.295], ["O", 0.6548, 0.798, 0.6562], ["Hf", 0.3681, 0.2135, 0.1933], ["Hf", 0.3528, 0.3635, 0.5154], ["O", 0.2083, 0.1837, 0.2794], ["O", 0.8726, 0.0628, 0.2792], ["O", 0.7691, 0.0374, 0.7139], ["O", 0.038, 0.4382, 0.4597], ["O", 0.4687, 0.0935, 0.7759], ["O", 0.5624, 0.2916, 0.9115], ["Ba", 0.6442, 0.7411, 0.9385], ["Hf", 0.9347, 0.5925, 0.9924], ["Hf", 0.8846, 0.3961, 0.3741], ["O", 0.8895, 0.2857, 0.2313], ["O", 0.5526, 0.9199, 0.3546], ["O", 0.9243, 0.6396, 0.5887], ["O", 0.2748, 0.5294, 0.507], ["O", 0.7362, 0.1424, 0.4461], ["O", 0.538, 0.9754, 0.5652], ["O", 0.9792, 0.2272, 0.4174], ["O", 0.1632, 0.714, 0.6647], ["O", 0.4832, 0.2109, 0.5458], ["O", 0.8853, 0.889, 0.5142], ["Hf", 0.5395, 0.9546, 0.1773], ["Ba", 0.8156, 0.4808, 0.7339], ["Ba", 0.2385, 0.0497, 0.6661], ["Hf", 0.9097, 0.0545, 0.4618], ["O", 0.3789, 0.0321, 0.2404], ["O", 0.1037, 0.4494, 0.6769], ["O", 0.077, 0.6827, 0.4147], ["O", 0.0651, 0.0147, 0.3807], ["O", 0.6587, 0.3058, 0.6865], ["O", 0.6395, 0.9844, 0.905], ["Hf", 0.0351, 0.6189, 0.2388], ["Ba", 0.9693, 0.8283, 0.7293], ["O", 0.4474, 0.8604, 0.0538], ["Hf", 0.3044, 0.6583, 0.378], ["O", 0.9081, 0.7665, 0.2706], ["Hf", 0.4248, 0.9731, 0.9239], ["Hf", 0.5779, 0.8078, 0.4951], ["O", 0.3937, 0.3867, 0.6904], ["O", 0.2699, 0.2101, 0.0548], ["O", 0.7708, 0.4649, 0.978], ["O", 0.7074, 0.7191, 0.4081]]}, "run_times": ["r²SCAN and HSE06 on the channel's crystal in our DFT code (8 atoms): 28 s on 16 vCPUs (AMD EPYC).", "melt, quench and vibrations of the glass with PET-MAD, 6 runs (98 atoms): 853 to 956 s each on 4 vCPUs (Intel Xeon).", "r²SCAN relaxation of the glass in our DFT code, 6 runs (98 atoms): 169 to 1,075 s each on 16 vCPUs (AMD EPYC, Intel Xeon).", "levels of the glass in our DFT code, once with HSE06 and twice with dielectric-dependent PBE0, 6 runs (98 atoms): 490 to 875 s each on 16 vCPUs (AMD EPYC, Intel Xeon).", "melt and quench of the insulator on the channel with PET-MAD, 10 runs (240 atoms): 676 to 1,256 s each on 16 vCPUs (AMD EPYC, Intel Xeon).", "r²SCAN relaxation of the stack in our DFT code, 10 runs (240 atoms): 362 to 948 s each on 16 vCPUs (AMD EPYC, Intel Xeon)."]}